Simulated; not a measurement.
{"formula": "Ba2AlSbO6", "space_group": "Fm-3m", "property": "large polarons", "method": {"name": "r²SCAN, by Fröhlich's model and Feynman's solution of it, from the band masses, the Born charges and the vibrations at Γ", "program": "dft", "known_error": "In our tests on six simple semiconductors and halides, the electrons' coupling lay within 20% of the value that follows from measurements in five (listed by Devreese, arXiv:cond-mat/0004497) and was half of it in CuCl (whose measured phonon we took from memory), and holes, edges of d or f bands and compounds of Pb, Bi or Po weren't tested."}, "notes": ["Spin–orbit coupling is left out. Where an edge is made of the levels of Sb, other than s levels, it can change that carrier's mass severalfold, and the other values change with the mass.", "Masses are in electron masses, at the polar phonons' energy from each band edge, and α is the Fröhlich coupling. The model leaves out short-range forces, which can trap a carrier whatever its α.", "The remaining notes are on the crystal's structure and ground state.", "The gap in r²SCAN is typically 20 to 30% too narrow, by our tests."], "caution": "Some of these results are doubtful; see the notes after them.", "values": {"electron_frohlich_coupling": 1.34, "electron_polaron_binding_meV": 99, "electron_polaron_mass_m_e": 0.36, "hole_frohlich_coupling": 3.23, "hole_polaron_binding_meV": 244, "hole_polaron_mass_m_e": 3.6, "mean_longitudinal_polar_phonon_meV": 72}, "structure": {"cell": {"a": 7.971}, "sites": [["Ba", "8c", 0.25, 0.25, 0.25], ["Al", "4a", 0, 0, 0], ["Sb", "4b", 0.5, 0.5, 0.5], ["O", "24e", 0.2477, 0, 0]], "relaxed_in": "r²SCAN", "starting_structure": "a calculated one from the Alexandria database"}, "ground_state": {"method": "r²SCAN", "program": "dft", "energy_above_hull_meV_per_atom": 14, "magnetic_order": "none"}, "notes_on_the_results": {"notes": ["ε∞ is 4.10 and ε₀ is 16.5, and 1/ε∞ − 1/ε₀, as a mean over directions, is 0.183. The longitudinal polar modes that screen most lie between 61 and 84 meV.", "Electrons, at Γ: the conductivity mass is 0.28, and α uses ⟨√m⟩² = 0.28. Summed over the polar modes, α is 1.34, and with a mean phonon of 72 meV the length √(ħ/2mω) is 13.7 Å. The polaron is bound by 98.9 meV, and its mass is 0.36.", "Holes, at Γ: the conductivity mass is 1.7, and α uses ⟨√m⟩² = 1.6, over 3 bands. Summed over the polar modes, α is 3.23, and with a mean phonon of 72 meV the length √(ħ/2mω) is 5.7 Å. The polaron is bound by 244 meV, and its mass is 3.6. The bands' mixing, which is left out, would make the polaron heavier. By direction and band, the masses run from about 0.70 to 14 or more, so one mass stands for them only roughly. So heavy a carrier, with so short a length, may really be a small polaron, which this model doesn't describe.", "The remaining notes are on the crystal's structure and ground state.", "Another structure of this formula, one from our own calculations in space group R-3m, lies 9 meV per atom below the crystal."]}, "run_times": {"this_property": ["r²SCAN DFPT Γ-point phonons, permittivity and Born charges with their ground state (10 atoms, 5×5×5 k-mesh, further k-points of its own for the field's response): 11 s on 16 vCPUs (AMD EPYC).", "r²SCAN single point with band energies (10 atoms, 4×4×4 k-mesh, bands at 49 k-points): 10 s on 4 vCPUs (Intel Xeon).", "Together these used 3.6 vCPU-minutes."]}}